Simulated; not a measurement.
{"formula": "C16H16N2O4Zn", "space_group": "P2/c", "property": "electric field gradients and quadrupole couplings", "method": {"name": "r²SCAN+rVV10", "program": "dft", "known_error": "In our tests on 74 crystals, 83 quadrupole couplings of various elements lay typically 10% from the measured ones, and within 25% four times in five, though small ones can be far off."}, "notes": ["The gradients are for atoms at rest. Vzz is the tensor's principal value of largest size. A coupling is the size of eQVzz/h, for the isotope's tabulated quadrupole moment Q (Stone, IAEA, INDC(NDS)-0833, 2021). A site's number counts its element's sites in the structure's order.", "Our tests had no ²H, and no ¹⁴N in a molecule. Where water or a CH₃, NH₃ or NH₄ group turns, a measured coupling is an average, and can be far smaller.", "The remaining notes are on the crystal's structure and ground state.", "The gap in r²SCAN+rVV10 is typically 20 to 30% too narrow, by our tests."], "caution": "Some of these results are doubtful; see the notes after them.", "values": {"sites": {"N": {"Vzz_1e21_V_per_m2": -5.87, "asymmetry": 0.07, "Vzz_axis": "at 59° to its shortest bond (to C)", "isotope": "14N", "quadrupole_coupling_size_MHz": 2.9, "highest_NQR_line_MHz": 2.23}, "H1": {"Vzz_1e21_V_per_m2": 2.79, "asymmetry": 0.03, "isotope": "2H", "quadrupole_coupling_size_MHz": 0.193, "highest_NQR_line_MHz": 0.146}, "H2": {"Vzz_1e21_V_per_m2": 2.8, "asymmetry": 0.09, "isotope": "2H", "quadrupole_coupling_size_MHz": 0.193, "highest_NQR_line_MHz": 0.15}, "H3": {"Vzz_1e21_V_per_m2": 2.86, "asymmetry": 0.02, "isotope": "2H", "quadrupole_coupling_size_MHz": 0.198, "highest_NQR_line_MHz": 0.149}, "H4": {"Vzz_1e21_V_per_m2": 2.69, "asymmetry": 0.07, "isotope": "2H", "quadrupole_coupling_size_MHz": 0.186, "highest_NQR_line_MHz": 0.143}, "H5": {"Vzz_1e21_V_per_m2": 2.74, "asymmetry": 0.03, "isotope": "2H", "quadrupole_coupling_size_MHz": 0.189, "highest_NQR_line_MHz": 0.143}, "H6": {"Vzz_1e21_V_per_m2": 2.7, "asymmetry": 0.07, "isotope": "2H", "quadrupole_coupling_size_MHz": 0.187, "highest_NQR_line_MHz": 0.143}, "H7": {"Vzz_1e21_V_per_m2": 2.89, "asymmetry": 0.07, "isotope": "2H", "quadrupole_coupling_size_MHz": 0.2, "highest_NQR_line_MHz": 0.154}, "H8": {"Vzz_1e21_V_per_m2": 2.78, "asymmetry": 0.07, "isotope": "2H", "quadrupole_coupling_size_MHz": 0.192, "highest_NQR_line_MHz": 0.147}, "Zn": {"Vzz_1e21_V_per_m2": 2.65, "asymmetry": 0.18, "isotope": "67Zn", "quadrupole_coupling_size_MHz": 7.82, "highest_NQR_line_MHz": 2.33}, "C1": {"Vzz_1e21_V_per_m2": 3.89, "asymmetry": 0.42}, "C2": {"Vzz_1e21_V_per_m2": -0.53, "asymmetry": 0.99}, "C3": {"Vzz_1e21_V_per_m2": 3.24, "asymmetry": 0.84}, "C4": {"Vzz_1e21_V_per_m2": 3.31, "asymmetry": 0.9}, "C5": {"Vzz_1e21_V_per_m2": 2.95, "asymmetry": 0.1}, "C6": {"Vzz_1e21_V_per_m2": 2.61, "asymmetry": 0.14}, "C7": {"Vzz_1e21_V_per_m2": 3.66, "asymmetry": 0.23}, "C8": {"Vzz_1e21_V_per_m2": 2.98, "asymmetry": 0.46}, "O1": {"Vzz_1e21_V_per_m2": 10.9, "asymmetry": 0.8, "isotope": "17O", "quadrupole_coupling_size_MHz": 6.77, "highest_NQR_line_MHz": 1.85}, "O2": {"Vzz_1e21_V_per_m2": -14.1, "asymmetry": 0.25, "isotope": "17O", "quadrupole_coupling_size_MHz": 8.7, "highest_NQR_line_MHz": 2.58}}}, "structure": {"cell": {"a": 9.106, "b": 5.522, "c": 17.401, "beta": 114.65}, "sites": [["N", "4g", 0.1645, 0.1115, 0.3322], ["H", "4g", 0.043, 0.272, 0.5355], ["H", "4g", 0.0625, 0.1722, 0.4159], ["H", "4g", 0.2443, 0.3615, 0.5586], ["H", "4g", 0.2765, -0.0272, 0.7546], ["H", "4g", 0.2016, 0.1351, 0.6203], ["H", "4g", 0.2386, 0.1244, 0.0229], ["H", "4g", 0.4556, 0.2859, 0.8512], ["H", "4g", 0.4593, 0.3907, 0.07], ["Zn", "2e", 0, 0.3392, 0.25], ["C", "4g", 0.1452, 0.5001, 0.143], ["C", "4g", 0.1624, 0.3058, 0.5862], ["C", "4g", 0.1538, 0.0699, 0.4055], ["C", "4g", 0.2719, 0.0165, 0.8143], ["C", "4g", 0.2503, 0.096, 0.964], ["C", "4g", 0.3706, 0.1892, 0.8687], ["C", "4g", 0.3609, 0.233, 0.9458], ["C", "4g", 0.4584, 0.41, 0.0076], ["O", "4g", 0.059, 0.4372, 0.6823], ["O", "4g", 0.2072, 0.2973, 0.1473]], "relaxed_in": "r²SCAN+rVV10", "starting_structure": "a measured one from the Crystallography Open Database"}, "ground_state": {"method": "r²SCAN+rVV10", "program": "dft", "energy_above_hull_meV_per_atom": 174, "magnetic_order": "none"}, "notes_on_the_results": {"notes": ["Among the atoms of N, Vzz lies along 2 different directions.", "By Löwdin's projections, N's p orbital along the axis of Vzz holds 1.58 electrons, and the two across it 1.21 each on average. These counts move charge from anions to cations, so they compare only between sites with like neighbours, and to about 0.03 electron. In our tests such counts followed large changes of a gradient, but not always those of about 10%.", "Where the asymmetry is near 1, Vzz's sign and axis say little.", "The remaining notes are on the crystal's structure and ground state.", "The crystal's relaxation moved far from the starting structure.", "Its volume ends 8% smaller than in the measured structure from which it began. The calculation leaves out thermal and zero-point expansion."]}, "run_times": {"this_property": ["r²SCAN+rVV10 single point with electric field gradients (78 atoms, 60 k-points): 29 s on 16 vCPUs (AMD EPYC).", "r²SCAN+rVV10 single point (78 atoms, 60 k-points): 48 s on 16 vCPUs (AMD EPYC).", "Together these used 21 vCPU-minutes."]}}